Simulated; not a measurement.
{"material": "amorphous La₆₁Al₃₉ oxynitride with 49% N", "nominal_atomic_percent": {"Al": 17.69, "La": 27.67, "N": 26.78, "O": 27.87}, "how_its_cells_were_made": "The learned potential PET-MAD-S 1.6 cooled 6 melts of about 97 atoms (starting temperature 3400 to 3900 K) at 75 to 86 K/ps, with its pressure corrected to DFT's, to 45% of their starting temperature, and then to 300 K in a few ps. VASP, in r²SCAN+rVV10 without spin, then relaxed each glass's atoms and volume at 0 K. Springs kept the hot anions from pairing. So fast a quench leaves more disorder than a real glass has, and the composition may really crystallise or unmix.", "cell": "Number 4 of 6. One cell's values scatter about the glass's.", "atoms_in_the_cell": {"Al": 17, "La": 27, "N": 26, "O": 27}, "structure": {"method": "A learned potential's quench, last relaxed in r²SCAN+rVV10 by our DFT code.", "cubic_cell_side_angstrom": 11.524, "positions_angstrom": {"Al": [[6.7, 4.65, 3.95], [10.81, 0.68, 0.86], [9.63, 2.89, 8.55], [5.7, 3.43, 1.24], [10.15, 4.7, 6.72], [5.44, 2.59, 9.83], [8.27, 2.46, 11.09], [3.13, 0.3, 8.83], [3.96, 9.28, 3.62], [1.43, 3.12, 8.56], [6.65, 4.46, 7.1], [8.25, 2.5, 5.64], [11.04, 8.1, 7.08], [2.54, 8.14, 8.94], [10.79, 9.94, 1.83], [10.5, 7.22, 1.18], [4.66, 0.4, 2.55]], "La": [[4.71, 6.85, 5.6], [8.81, 5.89, 9.17], [4.0, 5.15, 8.98], [5.69, 8.4, 9.17], [8.91, 9.07, 10.89], [5.48, 11.42, 11.44], [1.01, 5.67, 11.2], [7.48, 0.33, 8.3], [0.3, 2.15, 5.96], [2.04, 9.48, 0.27], [9.84, 6.5, 4.29], [4.37, 6.49, 1.05], [8.09, 8.28, 6.71], [8.03, 5.62, 1.26], [8.23, 1.27, 2.68], [4.3, 2.46, 6.57], [2.39, 10.12, 6.42], [0.14, 3.71, 2.74], [1.47, 7.43, 3.31], [3.54, 3.95, 3.55], [1.4, 5.69, 6.41], [7.17, 8.86, 2.7], [10.28, 10.51, 4.91], [11.31, 11.19, 8.98], [2.77, 2.37, 0.23], [1.65, 0.36, 3.13], [5.92, 10.84, 5.33]], "N": [[2.74, 9.99, 9.27], [2.77, 5.9, 4.61], [9.56, 8.58, 1.98], [6.39, 11.21, 2.28], [5.68, 4.46, 5.47], [4.17, 1.28, 9.99], [5.53, 8.62, 4.3], [10.4, 5.68, 2.18], [5.7, 4.9, 2.34], [11.13, 10.54, 11.52], [10.05, 9.63, 7.39], [8.51, 3.76, 7.06], [1.7, 2.52, 4.1], [3.86, 11.12, 4.02], [2.94, 7.11, 10.48], [9.51, 1.1, 8.75], [4.64, 2.12, 1.9], [9.98, 6.53, 7.11], [10.34, 0.06, 2.6], [5.61, 3.42, 8.25], [2.2, 4.74, 1.54], [11.03, 4.58, 5.1], [11.21, 3.74, 8.01], [1.53, 1.25, 8.37], [9.73, 6.84, 11.07], [2.67, 3.99, 7.41]], "O": [[3.47, 8.42, 2.11], [9.31, 1.47, 0.48], [2.84, 8.64, 4.83], [6.55, 7.45, 0.56], [6.88, 10.23, 10.14], [5.05, 3.86, 11.1], [7.87, 3.28, 4.04], [4.03, 0.14, 7.2], [6.92, 1.36, 6.1], [9.6, 1.42, 5.2], [6.89, 1.66, 10.34], [0.65, 1.77, 1.12], [6.35, 9.64, 7.36], [3.39, 11.31, 1.22], [11.44, 8.14, 5.28], [8.97, 3.66, 10.06], [0.69, 7.62, 0.94], [1.09, 7.93, 7.9], [6.48, 6.15, 7.75], [8.1, 9.76, 4.82], [7.65, 6.19, 3.72], [2.02, 3.88, 10.06], [3.76, 7.44, 7.8], [7.92, 8.0, 9.1], [0.85, 11.42, 5.41], [7.46, 3.24, 0.96], [0.85, 9.69, 2.62]]}}, "density": {"method": "The volume that VASP's r²SCAN+rVV10 gave after the learned potential's quench.", "known_error": "It was 4% from the measured density (root mean square) in 45 oxide glasses and dense films.", "g_per_cm3": 5.43}, "thermal_conductivity": {"method": "Calculated by the harmonic theory of Allen and Feldman, in r²SCAN+rVV10 without spin, by our plane-wave PAW DFT code. That relaxed the cell's atoms again at its volume, to 0.003 eV/Å, and found its force constants by perturbation theory, at 500 eV and Γ. They were interpolated to 4×4×4 wavevectors, with the long-ranged forces of the Born charges. A mode's diffusivity sums its couplings to the others by the heat flux, and we gave that sum's delta function a Gaussian's standard deviation of 1 meV, which is four spacings of the lower half of the modes. The modes have Bose–Einstein statistics, and the structure is frozen at every temperature. Anharmonicity, the long free paths of sound waves, any electrons' heat and a film's interfaces are left out.", "known_error": "It usually reads low, and it failed its check on films. For about 55 bulk oxide glasses at room temperature, it gave a median 0.8 of the measured value, and 0.65 to 1.1 for eight in ten. About a quarter of those were measured as diffusivities, which we multiplied by our own heat capacities. For 19 oxide and nitride films the median was 0.8 too, but that range was 0.5 to 1.6, and it predicted the changes between one laboratory's films no better than assuming none. In–Zn and In–Ga–Zn oxides read 0.45 to 0.75, and no oxide of Hf or Zr could be checked. Other temperatures are nearly unchecked, and the cold values can be much lower still, as Si₃N₄'s was at 100 K.", "cautions": ["Some of these results are doubtful; see the notes after them."], "at_300_k_w_per_m_k": 0.727, "along_x_y_and_z_at_300_k_w_per_m_k": [0.746, 0.73, 0.704], "by_temperature_w_per_m_k": {"100 K": 0.372, "150 K": 0.509, "200 K": 0.608, "250 K": 0.678, "300 K": 0.727, "400 K": 0.786, "500 K": 0.819, "600 K": 0.838}, "notes_on_the_results": {"cautions": ["In this cell, some interpolated modes away from Γ are imaginary, and are left out."]}}, "dielectric_response": {"method": "Perturbation theory in r²SCAN+rVV10 by our DFT code, on a shifted 2×2×2 mesh, with the ions' part from the harmonic modes at Γ. One soft mode can dominate that part in a cell.", "known_error": "These weren't themselves checked against measurements. In 356 oxide cells both constants were a median 2% above those of a method in VASP, whose static constant erred by about 25% against measured oxides. That one was 1.6 to 1.8 times too high for five of nine films with much La or Zr, and only 0.4 to 0.6 of the four highest measured constants, those of Nb₂O₅, SrTa₂O₆, LaLuO₃ and a bismuth borate.", "electronic_dielectric_constant": 5.12, "static_dielectric_constant": 24.2, "mean_born_charges_e": {"Al": 2.52, "La": 3.94, "N": -3.08, "O": -2.57}}, "run_times": ["r²SCAN+rVV10 relaxation, perturbation theory with a field and Allen–Feldman sums in our DFT code (97 atoms): 585 s on 16 vCPUs (AMD EPYC)."]}